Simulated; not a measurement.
{"formula": "YIrO5", "space_group": "C2/c", "property": "surface energy and work function", "of": {"face": "(1 1 0)", "terminations": ["O, with O at 0.18 Å and O at 0.68 Å beneath it as cut", "O, with O at 0.14 Å and Y at 0.90 Å beneath it as cut"]}, "method": {"name": "r²SCAN on a slab", "program": "dft", "known_error": "In our r²SCAN tests, work functions were 0.2 eV too low on average and up to 0.7 (37 faces of 16 crystals), and five elements' mean surface energies within 21% of measurement; compounds' are untested."}, "notes": ["The surface stress is rough: in our test on one face of a metal, it went from 0.8 to 1.9 N/m with the mesh and the thickness.", "The cut breaks 7.8 Y–O (2.31 to 2.32 Å) and 5.2 Ir–O (1.94 Å) bonds per nm², for the two new faces together.", "The slab's two sides differ, so its energy and stress are their means, and any pair of numbers is in the order of the terminations.", "The slab is bare and stoichiometric. A learned potential (PET-OMat) chose its cut and starting positions, from which r²SCAN relaxed it, with its middle held. A reconstruction may have been missed, and no other thickness was tried.", "The values leave out spin–orbit coupling."], "caution": "Some of these results are doubtful; see the notes after them.", "structure": {"cell": {"a": 8.935, "b": 6.467, "c": 7.369, "beta": 114.21}, "sites": [["Y", "4e", 0, 0.4595, 0.25], ["Ir", "4a", 0, 0, 0], ["O", "4e", 0, 0.1008, 0.25], ["O", "8f", 0.0141, 0.2964, 0.9686], ["O", "8f", 0.2168, 0.0178, 0.6125]], "relaxed_in": "r²SCAN", "starting_structure": "a calculated one from the Alexandria database", "slab": {"atoms": 42, "thickness_A": 15.2, "surface_cell": {"a": 5.52, "b": 7.37, "gamma": 70.6}}}, "values": {"mean_surface_energy_J_per_m2": 0.97, "work_function_eV": [6.68, 6.6], "mean_tensile_surface_stress_averaged_over_directions_N_per_m": 0.1, "outer_atoms_move_out_from_slab_middle_A": [{"O": 0.14}, {"O": -0.14}]}, "ground_state": {"method": "r²SCAN", "program": "dft", "energy_above_hull_meV_per_atom": 135, "magnetic_order": "none"}, "notes_on_the_results": {"notes": ["Relaxing moves O atoms by up to 1.2 Å, so the values are of a face that has rearranged, and may no longer end as it was cut.", "Another cut of this face gives 0.98 J/m², as the mean of its two sides.", "The remaining notes are on the crystal's structure and ground state.", "Spin–orbit coupling takes the ground state's density of states at the Fermi level from 0.43 to 0.32 per eV per atom."]}, "run_times": {"this_property": ["The learned potential PET-OMat, first guess at the structure, which DFT may not use (14 atoms): 8 s on 4 vCPUs (AMD EPYC).", "The learned potential PET-OMat, screening and relaxations of candidate slabs, 3 runs (at most 112 atoms): from 2.1 min (1 face) to 14 min (15 faces) on 16 vCPUs, summing to 20 min.", "r²SCAN relaxation in a fixed cell, 6 runs (cell with vacuum): from 32 s (28 atoms, 49 k-points, 6 steps) to 2.6 min (84 atoms, 20 k-points, 10 steps) on 16 vCPUs, summing to 11 min.", "r²SCAN single point, 2 runs: 2.8 min (14 atoms, 1,152 k-points) and 3.2 min (42 atoms, 72 k-points, cell with vacuum) on 4 vCPUs (Intel Xeon 6975P-C).", "r²SCAN single point, 8 runs: from 18 s (14 atoms, 10×10×10 k-mesh) to 3.4 min (84 atoms, 40 k-points, cell with vacuum) on 16 vCPUs, summing to 11 min.", "r²SCAN single point (14 atoms, 1,040 k-points): 4 s on one H100 GPU.", "Together these used 12 vCPU-hours and 4 s of an H100.", "These runs were for 6 cuts of its faces together."]}}